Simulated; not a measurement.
{"formula": "ZrGaGe", "space_group": "Cmcm", "property": "orbital make-up of the electronic states", "method": {"name": "r²SCAN, with Löwdin's projections of the states", "program": "our DFT code", "known_error": "In our tests on 61 crystals, our DFT code and VASP agreed within 0.05 eV on a centre and 1 point on a share nine times in ten, but another choice of orbitals often changes a share by 10 to 60% of itself, and typically moves a centre by 0.1 eV, or by 0.3 for an early metal's d and 0.7 for a metal's p."}, "notes": ["Our DFT code projects the states on free atoms' orbitals, made orthogonal by Löwdin's method, and our own script averages over energy, so counts and shares are approximate.", "A shell's centre is the mean energy of the middle 80% of its filled states, over all its element's atoms, and its marks are the means around their 10% and 90% points. Its count includes its share of the bonds, so a formally empty shell has one too.", "Energies are from the Fermi level, and states are counted down to −17 eV. A shell may have gaps between its marks, so its centre is a mean and needn't be a level. Weight in a distant band can pull a mark far out, and the centre too.", "Densities of states are of both spins, and are converged to about 5%, except beside narrow peaks and in dips. Those at the Fermi level are averaged over about 0.1 eV, so beside a steep edge they take in its tail.", "The rest of the states lies in shells that aren't named, such as most elements' outer s, or in no orbital, as between the atoms. Most metals' empty p shells aren't projected on, so their neighbours' counts and shares take in part of that weight."], "values": {"filled_shells": {"Zr 4d": {"electrons_per_atom": 3.2, "centre_eV": -2.24, "lower_mark_eV": -6.7, "upper_mark_eV": -0.4}, "Ga 4s": {"electrons_per_atom": 1.1, "centre_eV": -6.05, "lower_mark_eV": -9.2, "upper_mark_eV": -2.5}, "Ga 4p": {"electrons_per_atom": 2.1, "centre_eV": -3.05, "lower_mark_eV": -8.2, "upper_mark_eV": -0.5}, "Ge 4s": {"electrons_per_atom": 1.4, "centre_eV": -8.67, "lower_mark_eV": -11.0, "upper_mark_eV": -4.1}, "Ge 4p": {"electrons_per_atom": 2.7, "centre_eV": -3.17, "lower_mark_eV": -7.0, "upper_mark_eV": -1.3}}, "states_at_the_fermi_level_per_eV_per_atom": 0.4, "mean_states_per_eV_per_atom_in_ranges_from_the_fermi_level": {"−1.5 to 0 eV": 0.58, "−0.3 to 0 eV": 0.44, "0 to 0.3 eV": 0.38, "0 to 1.5 eV": 0.29}, "shares_at_the_fermi_level_percent": {"Zr 4d": 61, "Ga 4p": 24, "Ge 4p": 7, "Ga 4s": 2, "Ge 4s": 2, "the rest": 3}, "states_at_the_fermi_level_per_eV_per_atom_of_its_element": {"Zr 4d": 0.74, "Ga 4s": 0.026, "Ga 4p": 0.29, "Ge 4s": 0.024, "Ge 4p": 0.083}}, "structure": {"cell": {"a": 3.845, "b": 14.893, "c": 3.809}, "sites": [["Zr", "4c", 0, 0.0966, 0.25], ["Ga", "4c", 0, 0.7518, 0.25], ["Ge", "4c", 0, 0.434, 0.25]], "relaxed_in": "r²SCAN", "starting_structure": "a calculated one from the Alexandria database"}, "ground_state": {"method": "r²SCAN", "program": "our DFT code", "energy_above_hull_meV_per_atom": 35, "magnetic_order": "none"}, "notes_on_the_results": {"notes": ["Within 1.5 eV of the Fermi level the density of states, per eV and atom and averaged over about 0.1 eV, is highest (0.80) at −1.05 eV. Within 1.5 eV of the Fermi level it is lowest (0.25) at +0.90 eV."]}, "run_times": {"this_property": ["Our DFT code, r²SCAN single point with density of states (6 atoms, 900 k-points, 5,508-point k-mesh for the density of states): 25 s on 16 vCPUs (AMD EPYC)."]}}